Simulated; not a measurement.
{"title": "Zn(CH₃)₂(g) → ZnCH₃* + CH₃*, at two bonded surface atoms (bare Ga and bare P) on GaP(110)", "sort": "dissociative adsorption", "process": "epitaxy on GaP from the vapour, or its doping, pretreatment or contamination", "equation": "Zn(CH₃)₂(g) → ZnCH₃* + CH₃*", "surface": "GaP(110): unreconstructed, and the face of cleavage rather than the usual one of growth. It is clean. The site is two bonded surface atoms (Ga and P), which are bare. In the equation, * marks a group on the surface.", "molecules": ["dimethylzinc"], "series": [{"series": "dissociative adsorption, as the crystal changes (reaction: Zn(CH₃)₂(g) → ZnCH₃* + CH₃*; face: (110); cover of the other sites: none; site: two bonded surface atoms)", "what_changes": "the crystal", "here": "GaP, at two bonded surface atoms (bare Ga and bare P)"}, {"series": "dissociative adsorption, as the face changes (reaction: Zn(CH₃)₂(g) → ZnCH₃* + CH₃*; crystal: GaP; cover of the other sites: none)", "what_changes": "the face", "here": "(110), at two bonded surface atoms (bare Ga and bare P)"}, {"series": "dissociative adsorption, as the reaction changes (crystal: GaP; face: (110); cover of the other sites: none; at two bonded surface atoms (bare Ga and bare P))", "what_changes": "the reaction", "here": "Zn(CH₃)₂(g) → ZnCH₃* + CH₃*"}], "method": {"slab": "The slab has 5 atomic layers, and was built at the bulk's r²SCAN+rVV10 lattice constants. Its lowest layer is held, as is the underside's ending of H. The top's reconstruction and cover were chosen, and weren't tested against others. For this record DFT relaxed all but the 24 held atoms of the slab's 72 (Ga₃₀P₃₀H₁₂), in a periodic cell of 11.53 by 10.87 Å at 90° (1.25 nm²) that is 25 Å high. Any DFT that went into making the slab beforehand, as for its lattice constants, was done in our DFT code, another plane-wave PAW code.", "dft": "Plane-wave PAW DFT in VASP 6.6.1, with a cutoff of 500 eV, a 2×2 mesh of k-points shifted from Γ by 0.5 and 0.5 of a step, Gaussian smearing of 0.02 eV and a dipole correction. Each gas is one molecule in a box, at the same cutoff. The PAW datasets are VASP's C_GW_new, Ga_d, H_GW, P_h and Zn_GW, whose projectors are applied in real space on slabs. Structures were converged on r²SCAN+rVV10's own forces, to 0.03 eV/Å unless a doubt says otherwise, by our optimiser, in which a learned potential only chooses the next point. Each energy is then a single point from a fresh start, with its total moment held at a whole number. Where a closed shell on a slab had orbitals that polarise easily, or a narrow gap, a start with opposed moments was tried too, and a triplet if that won, if the gap was narrow or, in r²SCAN+rVV10, if one atom had filled and empty levels close together. A molecule with a small gap was tried at other total moments. Other methods began from r²SCAN+rVV10's moments, and on a slab kept an open shell's total. The lowest state is given, and that search can miss a lower one. The values in HSE06-D3(BJ), rev-vdW-DF2 and RPBE are such single points on r²SCAN+rVV10's structures, and not those methods' own minima or saddles. RPBE has no dispersion term, so can put a state that dispersion binds, as it does a large adsorbed molecule, far too high. Short launches in RPBE start each run, seed its spins, and print the charges of r²SCAN+rVV10's orbitals, which they then hold still. Their energies and forces, of which VASP can warn, aren't used.", "search": "Paths were searched with the potential PET-MAD (PET-MAD-S 1.6, learned from r²SCAN without spin), with D3(BJ) added. From 2 choices of reacting atoms it relaxed 100 poses with the bonds half made, tried to climb from 16 of them to saddles, and drove the bonds from 10 other starts, and found 5 paths, repeats included. The choices were of these sorts: ZnCH₃ goes to the Ga atom and CH₃ to the P atom; ZnCH₃ goes to the P atom and CH₃ to the Ga atom. 2 of the lowest paths were then tried in DFT. The record gives one that runs downhill from the gas if there is one, and otherwise the lowest, preferring those without side reactions. A lower path, or another reaction altogether, may exist. Any barrier between the gas and the path's start wasn't searched for in DFT."}, "known_errors": ["This sort of step missed our check against measurements. Against 3 measured activation energies of hydrides' and HCl's sticking on Si(001) and Ge(001), with zero-point terms added and the lowest of our mechanisms for each, r²SCAN+rVV10 was off by 0.33 eV on average (98% of their mean size), and too low in each. On the same structures the error was 0.26 eV (77%) in HSE06-D3(BJ), 0.21 eV (62%) in rev-vdW-DF2, 0.19 eV (57%) in RPBE. An apparent activation energy of sticking is only a rough measure of the saddle's energy from the gas. These checks, and any counts of repeated searches, are from calculations in our DFT code, another code. On our DFT code's structures for 81 cases, VASP's barriers and energies differed from that code's by a mean 0.016 eV in r²SCAN+rVV10 (1.4% of their mean size), by 0.009 eV or less in HSE06-D3(BJ) and RPBE (under 1%), and by 0.031 eV in rev-vdW-DF2 (3%). In the 38 quickest of 64 cases that were repeated whole, r²SCAN+rVV10's values differed by a median 0.013 eV (1%). But three of those searches ended with another path or site, and had values up to fourfold, or 1.5 eV, apart.", "In 94 random steps of this kind, a second search with two to four times the tries found a path more than 0.1 eV lower, or one with no barrier, in 6, where barriers averaged 1.0 eV. Six slower ones hadn't ended, and neither search can find a mechanism that wasn't among its routes.", "In our DFT code, a finer k-mesh moved barriers and reaction energies by under 0.01 eV on average (under 1%), and by 0.17 eV at most.", "Energies are electronic ones, extrapolated to no smearing, with no zero-point, thermal or entropy terms and no spin–orbit coupling. They hold for this slab and coverage, and the slab's size wasn't varied for this case."], "doubts": ["Some of these results are doubtful; see the notes after them."], "reacting_bonds": {"site_and_mechanism": "ZnCH₃ goes to the P atom and CH₃ to the Ga atom", "bonds_to_form": ["Zn73–P2", "C74–Ga5"], "bonds_to_break": ["Zn73–C74"]}, "outcome": "No saddle was found, and the barrier is unknown. The atoms were dragged into the product's bonding, and fell out of it when they were let go.", "values": [{"quantity": "barrier", "definition": "No saddle was found, in r²SCAN+rVV10. The other methods didn't test that.", "eV": null}, {"quantity": "reaction energy to the lowest product found", "definition": "The same equation's energy, to the lowest product of a separate search over sites and conformers, which a learned potential proposed and DFT relaxed. No path to that product was calculated. This case's series take this value. Its route or site, before it relaxed: ZnCH₃ goes to the P atom and CH₃ to the Ga atom. In it P2 is bonded to Zn73, Ga4, Ga14 and Ga5; Ga5 is bonded to C74, P3, P17 and P2; Zn73 is bonded to C78 and P2; C74 is bonded to H75, H77, H76 and Ga5.", "eV": {"r²SCAN+rVV10": -1.57, "HSE06-D3(BJ)": -1.73, "rev-vdW-DF2": -1.33, "RPBE": -0.51}, "agreement": "The slab's 3 methods with dispersion agree on the sign, and span 0.40 eV, or 25% of r²SCAN+rVV10's value. RPBE, without dispersion, has the same sign as r²SCAN+rVV10."}], "notes": ["HSE06-D3(BJ)'s exact exchange is on VASP's coarser grid (PRECFOCK = Fast). "], "states": {"about": "All of these are r²SCAN+rVV10's, unless a key names another method. An atom's number is its place in the cell, and a bonded neighbour is any atom within about 1.3 times the sum of the covalent radii, which at a saddle can be a mere contact. Energies count from the surface before the step, with any arriving gas far away. A slab's gap and edges are those of the whole thin slab at its k-points, surface states and underside included, so they aren't the material's own. Those points omit Γ, so they can overstate even the slab's gap, and serve only to compare states. Where a molecule has no bound empty level, its LUMO is a state of its box. The dipole is the whole cell's, and is positive where its positive end is on top. Bader's charges are from VASP's smooth valence density, in basins that critic2 found, and in tests lay up to 0.23 e from those of our DFT code (about 6% of Si's, and 10% of H's). ", "in_order": [{"state": "the surface before the step", "is": "a minimum", "bonded_neighbours_Å": {"P2": "Ga5 2.31, Ga4 2.31, Ga14 2.37", "Ga5": "P2 2.31, P3 2.31, P17 2.32"}, "bader_charges_e": {"P2": -0.77, "Ga5": 0.8}, "gap_eV": {"r²SCAN+rVV10": 1.87, "HSE06-D3(BJ)": 2.34}, "band_edges_from_the_vacuum_eV": {"r²SCAN+rVV10": {"highest_filled": -5.79, "lowest_empty": -3.92}, "HSE06-D3(BJ)": {"highest_filled": -6.03, "lowest_empty": -3.69}}, "dipole_e_Å": -0.24}, {"state": "the arriving gas", "is": "a molecule of ZnC₂H₆", "lengths_Å": {"Zn73–C74": 1.92}, "bonded_neighbours_Å": {"Zn73": "C78 1.92, C74 1.92", "C74": "H75 1.09, H77 1.09, H76 1.09, Zn73 1.92"}, "bader_charges_e": {"Zn73": 0.77, "C74": -0.35}, "homo_lumo_gap_eV": {"r²SCAN+rVV10": 5.87, "HSE06-D3(BJ)": 6.14}}, {"state": "the path's start", "is": "a minimum", "energy_eV": -1.57, "lengths_Å": {"Zn73–P2": 5.07, "C74–Ga5": 1.97, "Zn73–C74": 4.83}, "bonded_neighbours_Å": {"P2": "Ga4 2.28, Ga14 2.34, Ga5 2.36", "Ga5": "C74 1.97, P2 2.36, P17 2.40, P3 2.48", "Zn73": "C78 1.92, P3 2.25", "C74": "H75 1.09, H76 1.09, H77 1.09, Ga5 1.97"}, "bader_charges_e": {"P2": -0.8, "Ga5": 1.0, "Zn73": 0.69, "C74": -0.35, "sum over the atoms from the gas": 0.0}, "gap_eV": {"r²SCAN+rVV10": 1.91, "HSE06-D3(BJ)": 2.38}, "dipole_e_Å": -0.03, "other_bonds_since_the_reactants": "P3–Zn73 formed"}, {"state": "the path's end", "is": "no minimum, but the point to which the atoms were dragged", "energy_eV": -1.37, "lengths_Å": {"Zn73–P2": 2.87, "C74–Ga5": 1.97, "Zn73–C74": 3.9}, "other_bonds_since_the_reactants": "P3–Zn73 formed"}]}, "structures": {"about": "Positions in Å of the reacting groups and the atoms that hold them, with the vacuum along +z. The slab is periodic in its plane, so two bonded atoms may be printed a cell apart. The minima and saddles are r²SCAN+rVV10's.", "the path's start": "P2 3.84 1.10 15.18; P3 7.69 1.30 14.94; Ga4 1.96 2.24 14.60; Ga5 5.62 2.65 15.13; Ga14 3.85 0.00 13.12; P17 5.76 3.95 13.12; Zn73 8.61 -0.26 16.28; C74 5.82 3.65 16.80; H75 6.77 4.19 16.83; H76 5.00 4.38 16.91; H77 5.78 2.95 17.64; C78 9.37 -1.57 17.47; H79 9.64 -1.05 18.39; H80 8.66 -2.36 17.71; H81 10.28 -2.01 17.07"}, "notes_on_the_results": {"doubts": ["The path's start is a minimum at -1.57 eV in r²SCAN+rVV10, in which Zn73–C74 parted already. No saddle was located for that, and the path covers only the way on from there.", "One of the potential's lowest adsorbed complexes reacted as DFT relaxed it, by this step or another, so there may be a way with no barrier, or a deeper well before the saddle."]}, "run_times": ["relaxations with the learned potential PET-MAD and D3(BJ) (72 atoms): 32 s on 8 vCPUs (AMD EPYC).", "search for the step's paths with the learned potential PET-MAD and D3(BJ) (81 atoms): 1,836 s on 16 vCPUs (AMD EPYC).", "r²SCAN+rVV10 relaxation in VASP, with the learned potential PET-MAD choosing the steps, 7 runs (72 to 81 atoms): 681 to 5,549 s each on 32 vCPUs (AMD EPYC).", "r²SCAN+rVV10 single point in VASP, after a rough start in RPBE, 9 runs (72 to 81 atoms): 442 to 813 s each on 32 vCPUs (AMD EPYC, Intel Xeon).", "r²SCAN+rVV10 relaxation of a molecule in VASP, with the learned potential PET-MAD choosing the steps (9 atoms): 552 s on 8 vCPUs (AMD EPYC).", "r²SCAN+rVV10 single point of a molecule in VASP, after a rough start in RPBE (9 atoms): 181 s on 8 vCPUs (AMD EPYC).", "r²SCAN+rVV10 search for saddles and their ends in VASP, with the learned potential PET-MAD choosing the steps (81 atoms): 39,918 s on 32 vCPUs (AMD EPYC).", "rev-vdW-DF2 single point of a molecule in VASP, after a rough start in RPBE (9 atoms): 86 s on 8 vCPUs (AMD EPYC).", "RPBE single point of a molecule in VASP, after a rough start in RPBE (9 atoms): 45 s on 8 vCPUs (AMD EPYC).", "HSE06-D3(BJ) single point of a molecule in VASP, after a rough start in RPBE (9 atoms): 53 s on 8 vCPUs (Intel Xeon).", "rev-vdW-DF2 single point in VASP, after a rough start in RPBE, 3 runs (72 to 81 atoms): 264 to 352 s each on 32 vCPUs (AMD EPYC).", "RPBE single point in VASP, after a rough start in RPBE, 3 runs (72 to 81 atoms): 205 to 245 s each on 32 vCPUs (AMD EPYC).", "HSE06-D3(BJ) single point in VASP, after a rough start in RPBE, 3 runs (72 to 81 atoms): 1,901 to 2,119 s each on 32 vCPUs (AMD EPYC, Intel Xeon).", "r²SCAN+rVV10 force constants by finite differences in VASP (9 atoms): 2,929 s on 8 vCPUs (Intel Xeon).", "r²SCAN+rVV10 force constants by finite differences in VASP, 2 runs (72 to 81 atoms): 8,901 to 13,771 s each on 32 vCPUs (Intel Xeon).", "search for the lowest product with the learned potential PET-MAD and D3(BJ) (81 atoms): 268 s on 16 vCPUs (AMD EPYC)."]}